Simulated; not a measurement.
{"formula": "RbSrHgBi", "space_group": "F-43m", "property": "spin–orbit splittings at the band edges", "method": {"name": "r²SCAN with spin–orbit coupling", "program": "dft", "known_error": "In our tests on 11 semiconductors with no atom heavier than tellurium, r²SCAN's split-off energies were typically 5% under the measured ones (in Carrier and Wei, arXiv:cond-mat/0403409), while its gaps are usually too narrow, and its spin splittings have had only one test against measurement (Sakano et al., arXiv:1205.3005)."}, "notes": ["The bands, and so the gap, were made self-consistent with spin–orbit coupling, with no atom moved.", "Coordinates of k are in the reciprocal axes of the conventional cell.", "The remaining notes are on the crystal's structure and ground state.", "The ground state's two gaps alone don't show whether spin–orbit coupling has inverted the bands.", "Without spin–orbit coupling, the gap in r²SCAN+rVV10 of a compound of Pb, Bi or Po can be far wider than the real one, as it is in PbTe and Bi₂Te₃.", "With spin–orbit coupling a gap in r²SCAN+rVV10 is usually too narrow, unless the bands are inverted, so it needn't be nearer the real one than the gap without."], "caution": "Some of these results are doubtful; see the notes after them.", "values": {"r²SCAN_gap_without_the_coupling_eV": 1.06, "r²SCAN_gap_with_the_coupling_eV": 0.63, "valence_top_at": "near k = (0.52, 0.5, 0.48)", "conduction_bottom_at": "near k = (0.52, 0.5, 0.48)", "valence_spin_splitting_meV": 28, "valence_spin_splitting_coefficient_α_eV_Å": 1.1, "conduction_spin_splitting_meV": 62, "conduction_spin_splitting_coefficient_α_eV_Å": 1.5}, "structure": {"cell": {"a": 8.271}, "sites": [["Rb", "4a", 0, 0, 0], ["Sr", "4b", 0.5, 0.5, 0.5], ["Hg", "4c", 0.25, 0.25, 0.25], ["Bi", "4d", 0.75, 0.75, 0.75]], "relaxed_in": "r²SCAN+rVV10", "starting_structure": "a calculated one from the Alexandria database"}, "ground_state": {"method": "r²SCAN+rVV10", "program": "dft", "energy_above_hull_meV_per_atom": 37, "magnetic_order": "none"}, "notes_on_the_results": {"notes": ["In so narrow a gap the coupling may have inverted the bands, which this calculation doesn't check.", "Without the coupling, neither edge is a threefold level that lies clear of the other bands, so no split-off energy is given.", "Spins at the valence edge: the band's two branches lie 28 meV apart. The edge lies 0.100 Å⁻¹ from L, where time reversal makes them meet, and 10.0 meV higher than the band there. Near L they part by 2αk, with a linear coefficient α of 1.08 eV Å across [1 1 1] and next to nothing along it. The edge's offset is partly in a direction with less splitting, and parts the levels only as 0.017 Å⁻¹ would at the largest α. The spins circle round the point at right angles to k, in Rashba's pattern. Their component along any one axis makes up at most 50% of their squared length, with each direction of k weighted by its splitting squared. The points that are equivalent to it, or nearly, have other axes, and over them all the share is 33%. Rashba's pattern makes up 100% of the spins' squared length, with the same weights.", "Spins at the conduction edge: the band's two branches lie 62 meV apart. The edge lies 0.022 Å⁻¹ from L, where time reversal makes them meet, and 15 meV lower than the band there. Near L they part by 2αk, with a linear coefficient α of 1.47 eV Å across [1 1 1] and next to nothing along it. The spins circle round the point at right angles to k, in Rashba's pattern. Their component along any one axis makes up at most 50% of their squared length, with each direction of k weighted by its splitting squared. The points that are equivalent to it, or nearly, have other axes, and over them all the share is 33%. Rashba's pattern makes up 100% of the spins' squared length, with the same weights."]}, "run_times": {"this_property": ["r²SCAN single point, 2 runs (4 atoms): 6 s (4×4×4 k-mesh) and 7 s (7×7×7 k-mesh) on 4 vCPUs (Intel Xeon).", "r²SCAN single point with band energies, 5 runs (4 atoms, 4×4×4 k-mesh): from 7 s (bands at 25 k-points) to 9 s (bands at 34 k-points) on 4 vCPUs (Intel Xeon), summing to 38 s.", "r²SCAN+SOC single point with band energies (4 atoms, 4×4×4 k-mesh, with a search for the band edges over many further k-points): 10 s on 16 vCPUs (Intel Xeon).", "Together these used 6.1 vCPU-minutes."]}}